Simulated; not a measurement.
{"material": "NiAl(110) on ZnO(11−20) (wurtzite structure)", "family": "metal films on ceramics with which they would react", "design": {"metal": "NiAl(110)", "substrate": "ZnO(11-20)"}, "interface": "NiAl(110) on ZnO(11−20) (wurtzite structure)", "metal_structure": "caesium chloride", "model": "A clean film on a clean face, at 0 K. It is strained to a common cell with at least six of its atoms to a layer, and never to a smaller one or a multiple of that, even where the two lattices match, so it usually meets the face at many different sites. The work of adhesion is the work to part them, or twice the metal's surface energy if that is less. The contact angle follows from it by the Young–Dupré equation.", "method": "r²SCAN+rVV10 with PAW at 450 eV, in the DFT code. The learned potential PET-MAD searched for the face's reconstruction and the film's placing, and DFT relaxed the lowest that it found, with the ceramic's lower half held and the film's outer layers rigid. There is no dipole correction. Each material's crystal and surface energy, and an insulator's band edges, were calculated once beforehand, and aren't among this design's timed runs.", "check_against_measurements": {"summary": "This method failed its check. On 45 pairs that would react, changes in the work of adhesion were 1.3 J/m² from those of liquid drops, mostly read at second hand, where 0.45 was allowed and predicting none gives 0.94. Under half of the large changes had the right sign. The drops' works were divided by 0.78, for temperature. A real drop lies on the products of its reaction, while this film lies on the unreacted crystal. The angle was not scored, and the height and any barrier are unchecked.", "properties": {}}, "warnings": ["A barrier below about 1 eV may be no barrier at all, since r²SCAN's Fermi level stops near its own conduction edge, which lies up to 0.8 eV below HSE06's.", "The film is perfectly ordered, and none of its elements is let gather at a face. Its contact angle is only formal."], "caution": "Some of these results are doubtful; see the notes after them.", "work_of_adhesion_J_per_m2": 1.69, "work_to_part_J_per_m2": 1.69, "work_to_part_before_sides_relax_J_per_m2": 3.1, "work_to_part_by_PET_MAD_J_per_m2": 1.21, "given_back_as_sides_relax_J_per_m2": {"film": 0.44, "ceramic": 0.96}, "contact_angle_degrees": 99, "metal_surface_energy_J_per_m2": 2.0, "ceramic_surface_energy_mean_of_both_faces_J_per_m2": 1.36, "first_layer_above_highest_ceramic_atom_angstrom": 1.99, "first_layer_to_nearest_ceramic_atom": {"Al–Zn": {"least_angstrom": 2.45, "mean_angstrom": 2.56, "film_atoms": 8, "film_atoms_near_the_least": 8, "near_means_within_angstrom": 0.35}, "Al–O": {"least_angstrom": 1.82, "mean_angstrom": 2.24, "film_atoms": 8, "film_atoms_near_the_least": 6, "near_means_within_angstrom": 0.35}, "Ni–Zn": {"least_angstrom": 2.45, "mean_angstrom": 2.66, "film_atoms": 8, "film_atoms_near_the_least": 6, "near_means_within_angstrom": 0.35}, "Ni–O": {"least_angstrom": 2.75, "mean_angstrom": 2.96, "film_atoms": 8, "film_atoms_near_the_least": 6, "near_means_within_angstrom": 0.35}}, "in_the_top_angstrom_of_a_cell_of_the_bare_face": "2 O and 2 Zn", "area_angstrom2": 87.1, "film_principal_strains": [-0.0224, -0.0357], "angle_as_laid_between_film_shortest_in_plane_bond_and_face_shortest_repeat_degrees": 35.6, "k_mesh": [5, 2, 1], "electron_barrier_with_HSE06_edges_eV": -0.08, "ceramic_HSE06_gap_on_its_mesh_eV": 2.56, "barrier_range_over_the_middle_atoms_eV": 0.17, "barrier_definition": "The bulk's HSE06 conduction edge, lined up on the electrostatic potential at the slab's middle atoms, less the slab's r²SCAN+rVV10 Fermi level. The range is the span of those atoms' line-ups. That span is between single sites of a thin, relaxed slab, and isn't the mean's error. In 173 test designs the innermost atoms alone moved the mean by at most about 0.25 eV.", "bulk_HSE06_and_r2SCAN_edges_seconds_on_16_CPUs": 14, "crystals": ["NiAl is indexed in Pm-3m, with a = 2.857 Å, as DFT relaxed it. It started from the Crystallography Open Database's entry 9008802, which PET-MAD relaxed first."], "structure_relaxed_by_PET_MAD": {"cell_angstrom": [[-5.586, 0.0, 0.0], [0.0, -15.586, 0.0], [0.0, 0.0, 27.385]], "elements": ["Zn", "Zn", "Zn", "Zn", "Zn", "Zn", "O", "O", "O", "O", "O", "O", "Zn", "Zn", "Zn", "Zn", "Zn", "Zn", "O", "O", "O", "O", "O", "O", "Zn", "Zn", "Zn", "Zn", "Zn", "Zn", "O", "O", "O", "O", "O", "O", "Zn", "Zn", "Zn", "O", "O", "O", "Zn", "Zn", "Zn", "O", "O", "O", "Zn", "Zn", "Zn", "O", "O", "O", "Zn", "Zn", "Zn", "O", "O", "O", "Zn", "Zn", "Zn", "Zn", "Zn", "Zn", "O", "O", "O", "O", "O", "O", "Al", "Al", "Al", "Al", "Al", "Al", "Al", "Al", "Ni", "Ni", "Ni", "Ni", "Ni", "Ni", "Ni", "Ni", "Al", "Al", "Al", "Al", "Al", "Al", "Al", "Al", "Ni", "Ni", "Ni", "Ni", "Ni", "Ni", "Ni", "Ni", "Al", "Al", "Al", "Al", "Al", "Al", "Al", "Al", "Ni", "Ni", "Ni", "Ni", "Ni", "Ni", "Ni", "Ni", "Al", "Al", "Al", "Al", "Al", "Al", "Al", "Al", "Ni", "Ni", "Ni", "Ni", "Ni", "Ni", "Ni", "Ni"], "positions_angstrom": [[-3.511, -5.309, 5.737], [-3.511, -0.114, 5.737], [-3.511, -10.504, 5.737], [-2.074, -7.906, 5.732], [-2.074, -2.711, 5.732], [-2.074, -13.102, 5.732], [-3.763, -7.137, 5.5], [-3.763, -1.941, 5.5], [-3.763, -12.332, 5.5], [-1.825, -9.733, 5.5], [-1.825, -4.538, 5.5], [-1.825, -14.929, 5.5], [-0.907, -5.173, 7.08], [-0.907, -15.564, 7.08], [-0.907, -10.369, 7.08], [-4.68, -7.77, 7.082], [-4.68, -2.575, 7.082], [-4.68, -12.966, 7.082], [-0.948, -7.146, 7.118], [-0.948, -1.95, 7.118], [-0.948, -12.341, 7.118], [-4.639, -9.743, 7.119], [-4.639, -4.547, 7.119], [-4.639, -14.938, 7.119], [-3.724, -5.197, 8.748], [-3.724, -0.002, 8.748], [-3.724, -10.393, 8.748], [-1.862, -7.795, 8.748], [-1.862, -2.6, 8.748], [-1.862, -12.991, 8.748], [-3.724, -7.169, 8.748], [-3.724, -1.973, 8.748], [-3.724, -12.364, 8.748], [-1.862, -9.767, 8.748], [-1.862, -4.571, 8.748], [-1.862, -14.962, 8.748], [-0.927, -5.21, 10.342], [-0.879, 0.015, 10.323], [-0.971, -10.389, 10.373], [-0.995, -7.187, 10.451], [-0.873, -1.953, 10.298], [-0.937, -12.376, 10.388], [-4.704, -7.777, 10.325], [-4.612, -2.596, 10.374], [-4.656, -13.004, 10.344], [-4.711, -9.745, 10.299], [-4.645, -4.582, 10.39], [-4.588, -14.98, 10.453], [-3.663, -5.319, 11.905], [-3.712, -15.56, 12.15], [-3.737, -10.289, 11.864], [-3.782, -7.278, 12.012], [-3.713, -1.98, 12.052], [-3.693, -12.278, 11.915], [-1.866, -7.767, 12.151], [-1.843, -2.494, 11.866], [-1.916, -13.115, 11.904], [-1.868, -9.774, 12.053], [-1.886, -4.483, 11.916], [-1.796, -15.072, 12.014], [-1.045, -4.71, 13.614], [-0.782, 0.067, 13.626], [-1.185, -10.701, 13.622], [-4.787, -7.726, 13.629], [-4.392, -2.906, 13.623], [-4.53, -12.499, 13.616], [-1.087, -6.83, 13.733], [-0.708, -1.993, 13.397], [-1.006, -12.717, 13.618], [-4.871, -9.788, 13.395], [-4.567, -4.923, 13.623], [-4.489, -14.622, 13.731], [-7.062, -9.775, 15.902], [-7.033, -6.192, 15.505], [-6.92, -2.086, 15.1], [-6.979, -13.56, 15.3], [-9.827, -9.881, 15.097], [-9.771, -5.769, 15.305], [-9.688, -1.98, 15.903], [-9.716, -13.986, 15.503], [-8.516, -11.765, 15.789], [-8.618, -7.913, 15.875], [-8.237, -3.967, 15.788], [-8.131, -0.119, 15.875], [-5.498, -11.761, 15.915], [-5.468, -7.912, 15.986], [-5.667, -3.971, 15.915], [-5.696, -0.117, 15.987], [-6.998, -11.781, 17.794], [-7.012, -7.877, 17.814], [-6.982, -4.002, 17.85], [-6.974, -0.082, 17.918], [-9.767, -11.796, 17.85], [-9.774, -7.875, 17.917], [-9.75, -3.988, 17.793], [-9.736, -0.084, 17.815], [-8.421, -9.839, 17.859], [-8.389, -5.931, 17.714], [-8.326, -2.045, 17.858], [-8.358, -13.724, 17.716], [-5.567, -9.836, 17.82], [-5.581, -5.934, 17.702], [-5.594, -2.042, 17.821], [-5.581, -13.727, 17.7], [-6.976, -9.834, 19.864], [-6.976, -5.937, 19.864], [-6.976, -2.041, 19.864], [-6.976, -13.73, 19.864], [-9.77, -9.834, 19.864], [-9.77, -5.937, 19.864], [-9.77, -2.041, 19.864], [-9.77, -13.73, 19.864], [-8.373, -11.782, 19.864], [-8.373, -7.886, 19.864], [-8.373, -3.989, 19.864], [-8.373, -0.092, 19.864], [-5.58, -11.782, 19.864], [-5.58, -7.886, 19.864], [-5.58, -3.989, 19.864], [-5.58, -0.092, 19.864], [-6.976, -11.782, 21.885], [-6.976, -7.886, 21.885], [-6.976, -3.989, 21.885], [-6.976, -0.092, 21.885], [-9.77, -11.782, 21.885], [-9.77, -7.886, 21.885], [-9.77, -3.989, 21.885], [-9.77, -0.092, 21.885], [-8.373, -9.834, 21.885], [-8.373, -5.937, 21.885], [-8.373, -2.041, 21.885], [-8.373, -13.73, 21.885], [-5.58, -9.834, 21.885], [-5.58, -5.937, 21.885], [-5.58, -2.041, 21.885], [-5.58, -13.73, 21.885]]}, "structure_relaxed_by_DFT": {"cell_angstrom": [[-5.586, 0.0, 0.0], [0.0, -15.586, 0.0], [0.0, 0.0, 27.385]], "elements": ["Zn", "Zn", "Zn", "Zn", "Zn", "Zn", "O", "O", "O", "O", "O", "O", "Zn", "Zn", "Zn", "Zn", "Zn", "Zn", "O", "O", "O", "O", "O", "O", "Zn", "Zn", "Zn", "Zn", "Zn", "Zn", "O", "O", "O", "O", "O", "O", "Zn", "Zn", "Zn", "O", "O", "O", "Zn", "Zn", "Zn", "O", "O", "O", "Zn", "Zn", "Zn", "O", "O", "O", "Zn", "Zn", "Zn", "O", "O", "O", "Zn", "Zn", "Zn", "Zn", "Zn", "Zn", "O", "O", "O", "O", "O", "O", "Al", "Al", "Al", "Al", "Al", "Al", "Al", "Al", "Ni", "Ni", "Ni", "Ni", "Ni", "Ni", "Ni", "Ni", "Al", "Al", "Al", "Al", "Al", "Al", "Al", "Al", "Ni", "Ni", "Ni", "Ni", "Ni", "Ni", "Ni", "Ni", "Al", "Al", "Al", "Al", "Al", "Al", "Al", "Al", "Ni", "Ni", "Ni", "Ni", "Ni", "Ni", "Ni", "Ni", "Al", "Al", "Al", "Al", "Al", "Al", "Al", "Al", "Ni", "Ni", "Ni", "Ni", "Ni", "Ni", "Ni", "Ni"], "positions_angstrom": [[-3.511, -5.309, 5.737], [-3.511, -0.114, 5.737], [-3.511, -10.504, 5.737], [-2.074, -7.906, 5.732], [-2.074, -2.711, 5.732], [-2.074, -13.102, 5.732], [-3.763, -7.137, 5.5], [-3.763, -1.941, 5.5], [-3.763, -12.332, 5.5], [-1.825, -9.733, 5.5], [-1.825, -4.538, 5.5], [-1.825, -14.929, 5.5], [-0.907, -5.173, 7.08], [-0.907, -15.564, 7.08], [-0.907, -10.369, 7.08], [-4.68, -7.77, 7.082], [-4.68, -2.575, 7.082], [-4.68, -12.966, 7.082], [-0.948, -7.146, 7.118], [-0.948, -1.95, 7.118], [-0.948, -12.341, 7.118], [-4.639, -9.743, 7.119], [-4.639, -4.547, 7.119], [-4.639, -14.938, 7.119], [-3.724, -5.197, 8.748], [-3.724, -0.002, 8.748], [-3.724, -10.393, 8.748], [-1.862, -7.795, 8.748], [-1.862, -2.6, 8.748], [-1.862, -12.991, 8.748], [-3.724, -7.169, 8.748], [-3.724, -1.973, 8.748], [-3.724, -12.364, 8.748], [-1.862, -9.767, 8.748], [-1.862, -4.571, 8.748], [-1.862, -14.962, 8.748], [-0.92, -5.211, 10.352], [-0.872, 0.014, 10.328], [-0.968, -10.391, 10.381], [-1.002, -7.183, 10.432], [-0.872, -1.948, 10.278], [-0.944, -12.375, 10.374], [-4.714, -7.779, 10.328], [-4.617, -2.597, 10.382], [-4.666, -13.005, 10.353], [-4.713, -9.742, 10.278], [-4.641, -4.581, 10.375], [-4.583, -14.976, 10.433], [-3.647, -5.317, 11.898], [-3.709, -15.561, 12.15], [-3.73, -10.267, 11.856], [-3.79, -7.277, 11.991], [-3.724, -1.972, 12.034], [-3.705, -12.255, 11.893], [-1.875, -7.767, 12.149], [-1.854, -2.473, 11.857], [-1.937, -13.11, 11.899], [-1.859, -9.765, 12.034], [-1.878, -4.46, 11.893], [-1.793, -15.07, 11.991], [-1.032, -4.666, 13.605], [-0.78, 0.088, 13.618], [-1.19, -10.696, 13.621], [-4.803, -7.705, 13.618], [-4.39, -2.904, 13.621], [-4.551, -12.46, 13.605], [-1.101, -6.77, 13.658], [-0.718, -1.981, 13.368], [-1.034, -12.719, 13.588], [-4.863, -9.774, 13.369], [-4.546, -4.927, 13.59], [-4.481, -14.565, 13.66], [-7.069, -9.762, 15.87], [-7.024, -6.237, 15.442], [-6.902, -2.08, 15.084], [-6.97, -13.533, 15.288], [-9.848, -9.873, 15.084], [-9.781, -5.74, 15.289], [-9.681, -1.969, 15.87], [-9.726, -14.028, 15.444], [-8.538, -11.769, 15.76], [-8.636, -7.906, 15.863], [-8.212, -3.977, 15.76], [-8.114, -0.112, 15.863], [-5.478, -11.755, 15.896], [-5.439, -7.92, 15.978], [-5.686, -3.962, 15.896], [-5.725, -0.126, 15.977], [-7.001, -11.774, 17.743], [-7.012, -7.874, 17.769], [-6.985, -4.011, 17.822], [-6.976, -0.071, 17.902], [-9.764, -11.804, 17.822], [-9.773, -7.864, 17.902], [-9.748, -3.981, 17.743], [-9.737, -0.081, 17.768], [-8.437, -9.833, 17.82], [-8.394, -5.928, 17.658], [-8.312, -2.04, 17.819], [-8.355, -13.721, 17.66], [-5.559, -9.833, 17.79], [-5.578, -5.93, 17.674], [-5.603, -2.04, 17.79], [-5.585, -13.723, 17.674], [-6.978, -9.835, 19.826], [-6.978, -5.938, 19.826], [-6.978, -2.042, 19.826], [-6.978, -13.732, 19.826], [-9.771, -9.835, 19.826], [-9.771, -5.938, 19.826], [-9.771, -2.042, 19.826], [-9.771, -13.732, 19.826], [-8.374, -11.783, 19.826], [-8.374, -7.887, 19.826], [-8.374, -3.99, 19.826], [-8.374, -0.094, 19.826], [-5.581, -11.783, 19.826], [-5.581, -7.887, 19.826], [-5.581, -3.99, 19.826], [-5.581, -0.094, 19.826], [-6.978, -11.783, 21.846], [-6.978, -7.887, 21.846], [-6.978, -3.99, 21.846], [-6.978, -0.094, 21.846], [-9.771, -11.783, 21.846], [-9.771, -7.887, 21.846], [-9.771, -3.99, 21.846], [-9.771, -0.094, 21.846], [-8.374, -9.835, 21.846], [-8.374, -5.938, 21.846], [-8.374, -2.042, 21.846], [-8.374, -13.732, 21.846], [-5.581, -9.835, 21.846], [-5.581, -5.938, 21.846], [-5.581, -2.042, 21.846], [-5.581, -13.732, 21.846]]}, "notes_on_the_results": {"known_limit": "The work to part is the strained film's, while the metal's surface energy is the unstrained one. The contact angle, the cap on the work of adhesion and any interface energy therefore mix the two, and may be biased where the strain changes the film's area by over 5%, as it does in this cell. The size of that bias wasn't calculated. The size of a negative barrier is unsure. Such a value says only that this method finds no barrier, with r²SCAN+rVV10's Fermi level above even HSE06's bulk conduction edge. Electrons can then enter the ceramic and bend its bands over 1 to 3 nm, so the value depends on the depth at which it's read, which here is the middle of a thin slab. On TiO₂ and titanates, and less so on NaTaO₃ and WO₃, a negative value may come more from the line-up than from bending, as it depends on which atoms place the edge. Which atoms place the edge correctly wasn't established.", "warnings": ["By PET-MAD's energies of known phases, these two would react, by 0.51 eV an atom. This is their contact before any new phase has grown."]}, "run_times": ["search of a film's placings with PET-MAD (136 atoms): 103 s on 16 vCPUs (Intel Xeon).", "r²SCAN+rVV10 relaxation of a slab, 5 runs (64 to 136 atoms): 72 to 739 s each on 16 vCPUs (Intel Xeon).", "r²SCAN+rVV10 levels of a slab (136 atoms): 140 s on 16 vCPUs (Intel Xeon)."]}